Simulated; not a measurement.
{"title": "GeH₃(g) + H* → GeH₄(g), at a surface Si atom on H-covered Si(111)", "sort": "abstraction by a radical", "process": "epitaxy on Si from the vapour, or its doping, pretreatment or contamination", "equation": "GeH₃(g) + H* → GeH₄(g)", "surface": "H-covered Si(111): unreconstructed. Each dangling bond bears H. The site is a surface Si atom. In the equation, * marks a group on the surface.", "molecules": ["the germyl radical"], "series": [{"series": "abstraction by a radical, as the reaction changes (crystal: Si; face: (111); cover of the other sites: H; at a surface Si atom)", "what_changes": "the reaction", "here": "GeH₃(g) + H* → GeH₄(g)"}, {"series": "abstraction by a radical, as the face changes (reaction: GeH₃(g) + H* → GeH₄(g); crystal: Si; cover of the other sites: H; at a surface Si atom)", "what_changes": "the face", "here": "(111)"}, {"series": "abstraction by a radical, as the crystal changes (reaction: GeH₃(g) + H* → GeH₄(g); face: (111); cover of the other sites: H)", "what_changes": "the crystal", "here": "Si, at a surface Si atom"}], "method": {"slab": "The slab has 8 atomic layers, and was built at the bulk's r²SCAN+rVV10 lattice constants. Its lowest two layers are held, as is the underside's ending of H. The top's reconstruction and cover were chosen, and weren't tested against others. For this record DFT relaxed all but the 27 held atoms of the slab's 90 (Si₇₂H₁₈), in a periodic cell of 11.53 by 11.53 Å at 120° (1.15 nm²) that is 27.5 Å high.", "dft": "Plane-wave PAW DFT in our DFT code, with a cutoff of 510 eV (around which the plane waves fade out), a 2×2 mesh of k-points shifted from Γ by 0.5 and 0.5 of a step, Gaussian smearing of 0.02 eV and a dipole correction. Each gas is one molecule in a box, at the same cutoff. Structures were converged on r²SCAN+rVV10's own forces, to 0.03 eV/Å unless a doubt says otherwise, by our optimiser, in which a learned potential only chooses the next point. Each energy is then a single point with a search for lower electronic states, magnetic ones included. The values in HSE06-D3(BJ), rev-vdW-DF2 and RPBE are such single points on r²SCAN+rVV10's structures, and not those methods' own minima or saddles. RPBE has no dispersion term, so can put a state that dispersion binds, as it does a large adsorbed molecule, far too high.", "search": "Paths were searched with the potential PET-MAD (PET-MAD-S 1.6, learned from r²SCAN without spin), with D3(BJ) added. From 1 choice of reacting atoms it relaxed 80 poses with the bonds half made, tried to climb from 8 of them to saddles, and drove the bonds from 10 other starts, and found 10 paths, repeats included. One of the lowest paths was then tried in DFT. Each saddle has a negative curvature in DFT, and was followed down on both sides. A lower path, or another reaction altogether, may exist. Any barrier between the gas and the path's start wasn't searched for in DFT.", "clusters": "A value “on a cluster” is the slab's in HSE06-D3(BJ), plus the named method's less HSE06-D3(BJ)'s on H13GeSi4, which is cut from each structure around the reacting atoms, with H on its 9 cut bonds. A gas is its own cluster. Those runs are our DFT code's, all-electron and scalar-relativistic, with the functionals in x2c-TZVPPall with added diffuse functions, and with no counterpoise correction. CCSD(T) is on restricted Hartree–Fock orbitals, with a frozen core and frozen natural orbitals, in x2c-TZVPPall, and MP2 adds the step to x2c-QZVPPall with diffuse functions, without extrapolating. Whatever the cluster leaves out, such as most of a molecule's binding by dispersion, stays the hybrid's. As a test of the cut, the change from r²SCAN+rVV10 to HSE06-D3(BJ) in the reaction energy differs by 0.06 eV between cluster and slab, or 21% of that value.", "zero_point_terms": "They are harmonic, from the vibrations of 9 atoms at and around the reacting bonds, with all the others held. Each is for r²SCAN+rVV10's own states, and needn't suit a method whose value is between others.", "warnings": "The optimiser's points go through the program's interface for dynamics, which can warn of a trajectory's energy whenever the search jumps to an unrelated structure. A real change of electronic state at a given structure shows against its single point, and is then listed as a doubt."}, "known_errors": ["This sort of step missed our check against measurements. Against 3 measured activation energies for an H atom to take hydrogen from silicon or diamond, with zero-point terms added and the lowest of our mechanisms for each, r²SCAN+rVV10 was off by 0.15 eV on average (131% of their mean size), and too low in each. Most of that error is diamond's, as silicon has almost no barrier.", "In 94 random steps of this kind, a second search with two to four times the tries found a path more than 0.1 eV lower, or one with no barrier, in 6, where barriers averaged 1.0 eV. Six slower ones hadn't ended, and neither search can find a mechanism that wasn't among its routes.", "On our structures, mostly of non-metals, VASP's single points repeated 133 of r²SCAN+rVV10's barriers to 0.008 eV on average (1% of their mean size), and 159 reaction energies to 0.012 eV (1%). A finer k-mesh moved such values by under 0.01 eV on average (under 1%), and by 0.17 eV at most.", "Energies are electronic ones, extrapolated to no smearing, with no zero-point, thermal or entropy terms and no spin–orbit coupling. They hold for this slab and coverage, and the slab's size wasn't varied for this case."], "doubts": ["Some of these results are doubtful; see the notes after them."], "reacting_bonds": {"site_and_mechanism": "the radical bonds to the H atom", "bonds_to_form": ["Ge91–H89"], "bonds_to_break": ["Si5–H89"]}, "outcome": "One saddle was found on the path. The path's largest rise is from the path's end to the products apart.", "values": [{"quantity": "barrier", "definition": "The energy of the saddle less that of the path's start.", "eV": {"r²SCAN+rVV10": 0.07, "CCSD(T) on a cluster": 0.2, "HSE06-D3(BJ)": 0.1, "rev-vdW-DF2": 0.03, "RPBE": -0.09, "ωB97M-V on a cluster": 0.2}, "agreement": "The slab's 3 methods with dispersion span 0.07 eV. RPBE, without dispersion, has the opposite sign to r²SCAN+rVV10.", "zero_point_term_to_add_eV": {"r²SCAN+rVV10": -0.06}}, {"quantity": "saddle's energy from the gas", "definition": "The energy of the saddle less that of the reactants apart. It's negative where the saddle lies below the gas's level.", "eV": {"r²SCAN+rVV10": -0.12, "CCSD(T) on a cluster": -0.07, "HSE06-D3(BJ)": -0.22, "rev-vdW-DF2": -0.18, "RPBE": 0.07, "ωB97M-V on a cluster": -0.08}, "agreement": "The slab's 3 methods with dispersion agree on the sign, and span 0.10 eV, or 83% of r²SCAN+rVV10's value. RPBE, without dispersion, has the opposite sign to r²SCAN+rVV10.", "zero_point_term_to_add_eV": {"r²SCAN+rVV10": -0.02}}, {"quantity": "reverse barrier", "definition": "The energy of the saddle less that of the path's end. In RPBE, another of the path's saddles or minima gives a larger value, which is the one given.", "eV": {"r²SCAN+rVV10": 0.29, "CCSD(T) on a cluster": 0.4, "HSE06-D3(BJ)": 0.32, "rev-vdW-DF2": 0.24, "RPBE": 0.24, "ωB97M-V on a cluster": 0.33}, "agreement": "The slab's 3 methods with dispersion span 0.08 eV, or 28% of r²SCAN+rVV10's value.", "zero_point_term_to_add_eV": {"r²SCAN+rVV10": -0.09}}, {"quantity": "largest rise", "definition": "Each method's own largest rise from one state to a later one, between the reactants and the products, among the states that it calculated. In r²SCAN+rVV10 it's from the path's end to the products apart.", "eV": {"r²SCAN+rVV10": 0.15, "CCSD(T) on a cluster": 0.2, "HSE06-D3(BJ)": 0.25, "rev-vdW-DF2": 0.17, "RPBE": 0.16, "ωB97M-V on a cluster": 0.21}, "agreement": "The slab's 3 methods with dispersion span 0.10 eV, or 67% of r²SCAN+rVV10's value.", "zero_point_term_to_add_eV": {"r²SCAN+rVV10": -0.02}}, {"quantity": "adsorption energy", "definition": "The energy of the path's start less that of the reactants apart. It's negative where the gas binds, before it reacts. Only places near the reacting sites were searched.", "eV": {"r²SCAN+rVV10": -0.19, "CCSD(T) on a cluster": -0.26, "HSE06-D3(BJ)": -0.32, "rev-vdW-DF2": -0.21, "RPBE": 0.16, "ωB97M-V on a cluster": -0.28}, "agreement": "The slab's 3 methods with dispersion agree on the sign, and span 0.13 eV, or 68% of r²SCAN+rVV10's value. RPBE, without dispersion, has the opposite sign to r²SCAN+rVV10.", "zero_point_term_to_add_eV": {"r²SCAN+rVV10": 0.04}}, {"quantity": "reaction energy", "definition": "The energy of the products apart less that of the reactants apart. It's negative where the step releases energy. The surface after was relaxed from this path's end, and may not be in its lowest form.", "eV": {"r²SCAN+rVV10": -0.26, "CCSD(T) on a cluster": -0.27, "HSE06-D3(BJ)": -0.29, "rev-vdW-DF2": -0.26, "RPBE": -0.26, "ωB97M-V on a cluster": -0.2}, "agreement": "The slab's 3 methods with dispersion agree on the sign, and span 0.03 eV, or 12% of r²SCAN+rVV10's value. RPBE, without dispersion, has the same sign as r²SCAN+rVV10.", "zero_point_term_to_add_eV": {"r²SCAN+rVV10": 0.05}}, {"quantity": "reaction energy before anything leaves", "definition": "The energy of the path's end less that of the reactants apart.", "eV": {"r²SCAN+rVV10": -0.41, "CCSD(T) on a cluster": -0.47, "HSE06-D3(BJ)": -0.54, "rev-vdW-DF2": -0.42, "RPBE": -0.16, "ωB97M-V on a cluster": -0.41}, "agreement": "The slab's 3 methods with dispersion agree on the sign, and span 0.13 eV, or 32% of r²SCAN+rVV10's value. RPBE, without dispersion, has the same sign as r²SCAN+rVV10.", "zero_point_term_to_add_eV": {"r²SCAN+rVV10": 0.07}}, {"quantity": "desorption energy of what leaves", "definition": "The energy of the products apart less that of the path's end. It includes the surface's relaxation afterwards, and no barrier to it was searched for.", "eV": {"r²SCAN+rVV10": 0.15, "CCSD(T) on a cluster": 0.2, "HSE06-D3(BJ)": 0.25, "rev-vdW-DF2": 0.16, "RPBE": -0.1, "ωB97M-V on a cluster": 0.21}, "agreement": "The slab's 3 methods with dispersion agree on the sign, and span 0.10 eV, or 67% of r²SCAN+rVV10's value. RPBE, without dispersion, has the opposite sign to r²SCAN+rVV10.", "zero_point_term_to_add_eV": {"r²SCAN+rVV10": -0.02}}], "rate_constants": {"about": "log₁₀ of rates in s⁻¹ over one saddle at one site, by harmonic transition-state theory. Each takes its method's energies, and r²SCAN+rVV10's quantum vibrations of the atoms that the zero-point terms cover, with those under 50 cm⁻¹ raised to that. The spread is that of the methods with dispersion. It isn't the whole error, since tunnelling, other paths, anharmonic motion and the other atoms' entropy are left out. None is given where a barrier is too low for the theory, or from a molecule that the method binds by under 3kT. They haven't been checked against measurements, and aren't rates of growth or etching.", "tables": [{"of": "From the gas over the saddle. It's for a free site and an ideal gas at 1 Torr, and holds while adsorbed molecules mostly desorb again. None is given where they would mostly fill the site.", "rates": [{"celsius": 400, "log10_per_second": {"r²SCAN+rVV10": 4.4, "CCSD(T) on a cluster": 4.0, "HSE06-D3(BJ)": null, "rev-vdW-DF2": null, "RPBE": 2.9, "ωB97M-V on a cluster": 4.1}}, {"celsius": 600, "log10_per_second": {"r²SCAN+rVV10": 4.3, "CCSD(T) on a cluster": 4.0, "HSE06-D3(BJ)": null, "rev-vdW-DF2": null, "RPBE": 3.2, "ωB97M-V on a cluster": 4.1}}, {"celsius": 800, "log10_per_second": {"r²SCAN+rVV10": 4.4, "CCSD(T) on a cluster": 4.1, "HSE06-D3(BJ)": null, "rev-vdW-DF2": null, "RPBE": 3.5, "ωB97M-V on a cluster": 4.2}}, {"celsius": 1000, "log10_per_second": {"r²SCAN+rVV10": 4.4, "CCSD(T) on a cluster": 4.2, "HSE06-D3(BJ)": null, "rev-vdW-DF2": null, "RPBE": 3.6, "ωB97M-V on a cluster": 4.2}}]}, {"of": "From the path's start over the saddle. The molecule can desorb instead, so this doesn't rank gases by how readily they react.", "rates": [{"celsius": 400, "log10_per_second": {"r²SCAN+rVV10": null, "CCSD(T) on a cluster": 12.0, "HSE06-D3(BJ)": null, "rev-vdW-DF2": null, "RPBE": null, "ωB97M-V on a cluster": 12.0}}, {"celsius": 600, "log10_per_second": {"r²SCAN+rVV10": null, "CCSD(T) on a cluster": 12.2, "HSE06-D3(BJ)": null, "rev-vdW-DF2": null, "RPBE": null, "ωB97M-V on a cluster": 12.2}}]}, {"of": "Backwards from the path's end over the saddle. The molecule can desorb instead, so this doesn't rank gases by how readily they react.", "rates": [{"celsius": 400, "log10_per_second": {"r²SCAN+rVV10": null, "CCSD(T) on a cluster": 10.3, "HSE06-D3(BJ)": 10.9, "rev-vdW-DF2": null, "RPBE": null, "ωB97M-V on a cluster": 10.9}}, {"celsius": 600, "log10_per_second": {"r²SCAN+rVV10": null, "CCSD(T) on a cluster": null, "HSE06-D3(BJ)": 11.4, "rev-vdW-DF2": null, "RPBE": null, "ωB97M-V on a cluster": null}}]}]}, "notes": ["Where two minima follow each other on the path, the saddle between them wasn't located. They can differ in conformation or in bonding."], "states": {"about": "All of these are r²SCAN+rVV10's, unless a key names another method. An atom's number is its place in the cell, and a bonded neighbour is any atom within about 1.3 times the sum of the covalent radii, which at a saddle can be a mere contact. Energies count from the surface before the step, with any arriving gas far away. An imaginary wavenumber is from DFT's curvature along a direction that the optimiser's model gave, so its size is a lower limit. Stiff vibrations are the harmonic ones above 1300 cm⁻¹, of the atoms around the reacting bonds alone. Bader's charges are left out where their basins were doubtful, and on a slab with covalent bonds between like atoms, where their signs can mislead. Löwdin's are on another scale, and are too positive by the electrons that their orbitals miss, as their mean shows. Atoms' moments are Hirshfeld's. A slab's gap and edges are those of the whole thin slab at its k-points, surface states and underside included, so they aren't the material's own. Those points omit Γ, so they can overstate even the slab's gap, and serve only to compare states. Where a molecule has no bound empty level, its LUMO is a state of its box. The dipole is the whole cell's, and is positive where its positive end is on top.", "in_order": [{"state": "the surface before the step", "is": "a minimum", "lengths_Å": {"Si5–H89": 1.5}, "stiff_vibrations_per_cm": [2144], "bonded_neighbours_Å": {"Si5": "H89 1.50, Si14 2.35, Si18 2.35, Si17 2.35", "H89": "Si5 1.50"}, "loewdin_charges_e": {"Si5": 0.15, "H89": -0.05, "mean of all atoms": 0.04}, "gap_eV": {"r²SCAN+rVV10": 1.26, "HSE06-D3(BJ)": 1.67}, "band_edges_from_the_vacuum_eV": {"r²SCAN+rVV10": {"highest_filled": -4.99, "lowest_empty": -3.74}, "HSE06-D3(BJ)": {"highest_filled": -5.22, "lowest_empty": -3.54}}, "dipole_e_Å": 0.0}, {"state": "the arriving gas", "is": "a molecule of GeH₃", "stiff_vibrations_per_cm": [2100, 2148, 2149], "bonded_neighbours_Å": {"Ge91": "H94 1.52, H92 1.53, H93 1.53"}, "loewdin_charges_e": {"Ge91": 0.27, "mean of all atoms": 0.04}, "moments_muB": {"molecule": 1.0, "Ge91": 0.84}, "homo_lumo_gap_eV": {"r²SCAN+rVV10": 2.31, "HSE06-D3(BJ)": 2.74}}, {"state": "the path's start", "is": "a minimum", "energy_eV": -0.19, "lengths_Å": {"Ge91–H89": 2.85, "Si5–H89": 1.5}, "stiff_vibrations_per_cm": [2079, 2125, 2127, 2147], "bonded_neighbours_Å": {"Si5": "H89 1.50, Si14 2.34, Si18 2.35, Si17 2.35", "H89": "Si5 1.50", "Ge91": "H92 1.53, H94 1.53, H93 1.53"}, "loewdin_charges_e": {"Si5": 0.16, "H89": -0.06, "Ge91": 0.23, "mean of all atoms": 0.04}, "moments_muB": {"cell": 1.0, "Ge91": 0.67}, "gap_eV": {"r²SCAN+rVV10": 1.24, "HSE06-D3(BJ)": 1.66}, "dipole_e_Å": -0.03}, {"state": "intermediate 1", "is": "a minimum", "energy_eV": -0.13, "lengths_Å": {"Ge91–H89": 2.7, "Si5–H89": 1.51}}, {"state": "the saddle", "is": "a saddle", "energy_eV": -0.12, "lengths_Å": {"Ge91–H89": 2.21, "Si5–H89": 1.56}, "angles_deg": {"Si5–H89–Ge91": 162}, "imaginary_wavenumber_per_cm": 52, "stiff_vibrations_per_cm": [1446, 2082, 2130, 2133], "bonded_neighbours_Å": {"Si5": "H89 1.56, Si14 2.34, Si18 2.34, Si17 2.34", "H89": "Si5 1.56", "Ge91": "H94 1.53, H93 1.53, H92 1.53"}, "loewdin_charges_e": {"Si5": 0.14, "H89": -0.06, "Ge91": 0.26, "mean of all atoms": 0.04}, "moments_muB": {"cell": 1.0, "Ge91": 0.6, "Si5": 0.12}, "gap_eV": {"r²SCAN+rVV10": 1.13, "HSE06-D3(BJ)": 1.52}, "dipole_e_Å": -0.03}, {"state": "intermediate 2", "is": "a minimum", "energy_eV": -0.41, "lengths_Å": {"Ge91–H89": 1.53, "Si5–H89": 2.93}, "stiff_vibrations_per_cm": [2108, 2156, 2166, 2167], "bonded_neighbours_Å": {"Si5": "Si14 2.33, Si18 2.33, Si17 2.33", "H89": "Ge91 1.53", "Ge91": "H94 1.52, H93 1.52, H92 1.52, H89 1.53"}, "loewdin_charges_e": {"Si5": 0.03, "H89": -0.07, "Ge91": 0.37, "mean of all atoms": 0.04}, "moments_muB": {"cell": 1.0, "Si5": 0.56}, "gap_eV": {"r²SCAN+rVV10": 1.08, "HSE06-D3(BJ)": 1.43}, "dipole_e_Å": 0.01}, {"state": "the path's end", "is": "a minimum", "energy_eV": -0.41, "lengths_Å": {"Ge91–H89": 1.53, "Si5–H89": 3.01}, "stiff_vibrations_per_cm": [2114, 2157, 2166, 2169], "bonded_neighbours_Å": {"Si5": "Si14 2.33, Si18 2.33, Si17 2.33", "H89": "Ge91 1.53", "Ge91": "H92 1.52, H94 1.52, H93 1.52, H89 1.53"}, "loewdin_charges_e": {"Si5": 0.03, "H89": -0.06, "Ge91": 0.37, "mean of all atoms": 0.04}, "moments_muB": {"cell": 1.0, "Si5": 0.56}, "gap_eV": {"r²SCAN+rVV10": 1.07, "HSE06-D3(BJ)": 1.43}, "dipole_e_Å": 0.0}, {"state": "the surface after the step", "is": "a minimum", "bonded_neighbours_Å": {"Si5": "Si14 2.33, Si18 2.33, Si17 2.33"}, "loewdin_charges_e": {"Si5": 0.03, "mean of all atoms": 0.04}, "moments_muB": {"cell": 1.0, "Si5": 0.59}, "gap_eV": {"r²SCAN+rVV10": 1.05, "HSE06-D3(BJ)": 1.43}, "band_edges_from_the_vacuum_eV": {"r²SCAN+rVV10": {"highest_filled": -5.0, "lowest_empty": -3.95}, "HSE06-D3(BJ)": {"highest_filled": -5.23, "lowest_empty": -3.79}}, "dipole_e_Å": -0.01}, {"state": "the leaving gas", "is": "a molecule of GeH₄", "lengths_Å": {"Ge91–H89": 1.52}, "stiff_vibrations_per_cm": [2166, 2174, 2175, 2176], "bonded_neighbours_Å": {"H89": "Ge91 1.52", "Ge91": "H89 1.52, H94 1.52, H92 1.52, H93 1.52"}, "loewdin_charges_e": {"H89": -0.04, "Ge91": 0.39, "mean of all atoms": 0.04}, "homo_lumo_gap_eV": {"r²SCAN+rVV10": 8.5, "HSE06-D3(BJ)": 8.67}}]}, "structures": {"about": "Positions in Å of the reacting groups and the atoms that hold them, with the vacuum along +z. The slab is periodic in its plane, so two bonded atoms may be printed a cell apart. The minima and saddles are r²SCAN+rVV10's.", "the path's start": "Si5 1.93 5.53 17.66; Si14 1.92 3.32 16.87; Si17 0.00 6.66 16.93; Si18 3.85 6.66 16.92; H89 1.93 5.43 19.15; Ge91 1.94 7.78 20.76; H92 3.19 7.05 21.23; H93 0.67 7.06 21.22; H94 1.94 9.24 21.23", "the saddle": "Si5 1.93 5.55 17.64; Si14 1.92 3.32 16.90; Si17 0.00 6.66 16.90; Si18 3.85 6.66 16.90; H89 1.91 5.59 19.20; Ge91 1.60 6.27 21.28; H92 2.19 5.54 22.49; H93 0.07 6.33 21.38; H94 2.17 7.68 21.16", "the path's end": "Si5 1.92 5.55 17.59; Si14 1.92 3.32 16.91; Si17 0.00 6.66 16.91; Si18 3.85 6.66 16.91; H89 1.91 7.05 20.20; Ge91 2.22 7.89 21.43; H92 3.68 7.72 21.80; H93 1.33 7.45 22.58; H94 1.94 9.36 21.11"}, "notes_on_the_results": {"doubts": ["One of the potential's lowest adsorbed complexes reacted as DFT relaxed it, by this step or another, so there may be a way with no barrier, or a deeper well before the saddle."]}, "run_times": ["relaxations with the learned potential PET-MAD and D3(BJ) (90 atoms): 19 s on 8 vCPUs (AMD EPYC).", "search for the step's paths with the learned potential PET-MAD and D3(BJ) (94 atoms): 297 s on 16 vCPUs (AMD EPYC).", "r²SCAN+rVV10 relaxation in our DFT code, with the learned potential PET-MAD choosing the steps, 3 runs (89 to 94 atoms): 29 to 1,164 s each on 16 vCPUs (AMD EPYC, Intel Xeon).", "r²SCAN+rVV10 single point in our DFT code, with a search for lower electronic states, 8 runs (89 to 94 atoms): 64 to 368 s each on 16 vCPUs (AMD EPYC, AMD EPYC 9755, Intel Xeon).", "r²SCAN+rVV10 relaxation of a molecule in our DFT code, with the learned potential PET-MAD choosing the steps, 2 runs (4 to 5 atoms): 28 to 30 s each on 8 vCPUs (AMD EPYC, Intel Xeon).", "r²SCAN+rVV10 single point of a molecule in our DFT code, with a search for lower electronic states, 2 runs (4 to 5 atoms): 21 to 32 s each on 8 vCPUs (AMD EPYC, Intel Xeon).", "r²SCAN+rVV10 search for saddles and their ends in our DFT code, with the learned potential PET-MAD choosing the steps (94 atoms): 4,058 s on 16 vCPUs (AMD EPYC).", "rev-vdW-DF2 single point of a molecule in our DFT code, with a search for lower electronic states, 2 runs (4 to 5 atoms): 15 to 21 s each on 8 vCPUs (AMD EPYC, AMD EPYC 9755).", "RPBE single point of a molecule in our DFT code, with a search for lower electronic states, 2 runs (4 to 5 atoms): 9 to 10 s each on 8 vCPUs (AMD EPYC, AMD EPYC 9755).", "HSE06-D3(BJ) single point of a molecule in our DFT code, with a search for lower electronic states, 2 runs (4 to 5 atoms): 12 to 22 s each on 8 vCPUs (AMD EPYC, AMD EPYC 9755).", "rev-vdW-DF2 single point in our DFT code, with a search for lower electronic states (90 atoms): 35 s on 16 vCPUs (AMD EPYC).", "RPBE single point in our DFT code, with a search for lower electronic states (90 atoms): 25 s on 16 vCPUs (AMD EPYC).", "HSE06-D3(BJ) single point in our DFT code, with a search for lower electronic states (90 atoms): 243 s on 16 vCPUs (AMD EPYC).", "rev-vdW-DF2 single points on 5 structures in our DFT code, with a search for lower electronic states (94 atoms): 431 s on 16 vCPUs (AMD EPYC).", "RPBE single points on 5 structures in our DFT code, with a search for lower electronic states (94 atoms): 477 s on 16 vCPUs (Intel Xeon).", "HSE06-D3(BJ) single points on 5 structures in our DFT code, with a search for lower electronic states (94 atoms): 85 s on one H100.", "r²SCAN+rVV10 force constants by finite differences in our DFT code, 6 runs (89 to 94 atoms): 310 to 1,650 s each on 16 vCPUs (AMD EPYC, AMD EPYC 9755, Intel Xeon).", "r²SCAN+rVV10 force constants by finite differences in our DFT code, 2 runs (4 to 5 atoms): 95 to 105 s each on 8 vCPUs (AMD EPYC, AMD EPYC 9755).", "single points of a molecule or a capped cluster in HSE06-D3(BJ), ωB97M-V, r²SCAN+rVV10, in a triple-zeta basis, in our DFT code, 8 runs (4 to 18 atoms): 3 to 43 s each on 8 vCPUs (AMD EPYC, AMD EPYC 9755, Intel Xeon).", "CCSD(T) of a molecule or a capped cluster in a triple-zeta basis, with MP2 in a quadruple-zeta one, in our DFT code, 4 runs (4 to 14 atoms): 5 to 333 s each on 8 vCPUs (AMD EPYC, AMD EPYC 9755, Intel Xeon).", "CCSD(T) of a molecule or a capped cluster in a triple-zeta basis, with MP2 in a quadruple-zeta one, in our DFT code, 4 runs (18 atoms): 74 to 200 s each on 16 vCPUs (AMD EPYC, Intel Xeon)."]}